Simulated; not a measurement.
{"series": "Ions by the loss of X from ZrClX3, in the gas", "what_changes": "the ligand X", "about": "These values are gathered from the members' own records, and the series may have further members that aren't given here. A pair of members is compared in the methods that have both. The methods disagree on it if two put it in opposite orders, each by more than any stated margin, and it's otherwise too close to tell if one is within that margin. Signs are counted likewise. A percentage is null where the mean size is within the margin. Agreement between methods doesn't show that they're right.", "quantities": [{"quantity": "the threshold at 0 K of dissociative attachment, with the electron on what is lost, in eV", "methods_and_checks": ["A threshold is the least energy that an electron has to bring for the parts at rest, with no barrier or resonance calculated, and a negative one means that the step gives out energy. Single points in PySCF, in a triple-zeta basis with diffuse functions (quadruple zeta for CCSD(T)), on ωB97X-D3(BJ) structures, with a shared spin–orbit shift and, unless the value is vertical, zero-point energy. A member may never have been made. Each ion has the lowest form that any start reached. Other isomers weren't searched for, and may lie lower. Thresholds of attachment aren't checked against measurements."], "members": [{"member": "e⁻ + ZrH3Cl → ZrH2Cl + H⁻ (X = H)", "note": "ZrH2Cl keeps 1 imaginary mode, of up to 67i cm⁻¹, which pushing the atoms that way didn't remove.", "ωB97M-V": 2.28, "PBE0-D3(BJ)": 2.34, "r²SCAN-D4": 2.3, "B2GP-PLYP-D3(BJ)": 2.46, "CCSD(T)": 2.33}, {"member": "e⁻ + ZrF3Cl → ZrF2Cl + F⁻ (X = F)", "ωB97M-V": 3.29, "PBE0-D3(BJ)": 3.28, "r²SCAN-D4": 3.36, "B2GP-PLYP-D3(BJ)": 3.28, "CCSD(T)": 3.32}, {"member": "e⁻ + ZrClBr3 → ZrClBr2 + Br⁻ (X = Br)", "ωB97M-V": 0.84, "PBE0-D3(BJ)": 0.94, "r²SCAN-D4": 0.96, "B2GP-PLYP-D3(BJ)": 1.09, "CCSD(T)": 0.93}, {"member": "e⁻ + ZrCl(NH2)3 → ZrCl(NH2)2 + NH2⁻ (X = NH2, amido)", "ωB97M-V": 3.59, "PBE0-D3(BJ)": 3.59, "r²SCAN-D4": 3.53, "B2GP-PLYP-D3(BJ)": 3.63, "CCSD(T)": 3.55}, {"member": "e⁻ + ZrCl(OH)3 → ZrCl(OH)2 + OH⁻ (X = OH, hydroxo)", "ωB97M-V": 3.68, "PBE0-D3(BJ)": 3.66, "r²SCAN-D4": 3.65, "B2GP-PLYP-D3(BJ)": 3.67, "CCSD(T)": 3.65}, {"member": "e⁻ + ZrCl(OMe)3 → ZrCl(OMe)2 + OCH3⁻ (X = OMe, methoxo)", "ωB97M-V": 3.38, "PBE0-D3(BJ)": 3.32, "r²SCAN-D4": 3.28, "B2GP-PLYP-D3(BJ)": 3.47}], "agreement": {"margin": 0.05, "all methods": {"on_each_member's_sign": {"agree": 6, "disagree": 0}, "on_each_pair's_order": {"agree": 13, "disagree": 1, "too_close_to_tell": 1}}, "PBE0-D3(BJ) against ωB97M-V": {"on_each_member's_sign": {"agree": 6, "disagree": 0}, "on_each_pair's_order": {"agree": 14, "disagree": 0, "too_close_to_tell": 1}, "mean_difference": 0.0117, "mean_absolute_difference_as_percent_of_the_mean_size": 1.5, "mean_absolute_difference_in_changes_between_members_as_percent_of_their_mean_size": 5.8}, "r²SCAN-D4 against ωB97M-V": {"on_each_member's_sign": {"agree": 6, "disagree": 0}, "on_each_pair's_order": {"agree": 14, "disagree": 1}, "mean_difference": 0.00333, "mean_absolute_difference_as_percent_of_the_mean_size": 2.3, "mean_absolute_difference_in_changes_between_members_as_percent_of_their_mean_size": 8.5}, "B2GP-PLYP-D3(BJ) against ωB97M-V": {"on_each_member's_sign": {"agree": 6, "disagree": 0}, "on_each_pair's_order": {"agree": 14, "disagree": 0, "too_close_to_tell": 1}, "mean_difference": 0.09, "mean_absolute_difference_as_percent_of_the_mean_size": 3.4, "mean_absolute_difference_in_changes_between_members_as_percent_of_their_mean_size": 10.5}, "CCSD(T) against ωB97M-V": {"on_each_member's_sign": {"agree": 5, "disagree": 0}, "on_each_pair's_order": {"agree": 10, "disagree": 0}, "mean_difference": 0.02, "mean_absolute_difference_as_percent_of_the_mean_size": 1.8, "mean_absolute_difference_in_changes_between_members_as_percent_of_their_mean_size": 4.9}}}, {"quantity": "the threshold at 0 K of dissociative ionisation, in eV", "methods_and_checks": ["A threshold is the least energy that an electron has to bring for the parts at rest, with no barrier or resonance calculated, and a negative one means that the step gives out energy. Single points in PySCF, in a triple-zeta basis with diffuse functions (quadruple zeta for CCSD(T)), on ωB97X-D3(BJ) structures, with a shared spin–orbit shift and, unless the value is vertical, zero-point energy. A member may never have been made. Each ion has the lowest form that any start reached. Other isomers weren't searched for, and may lie lower. The check that follows covers only the members that are marked as within it. On 16 measured thresholds of dissociative ionisation (of halomethanes, three hydrides and three carbonyls), ωB97M-V is off by a mean of 0.25 eV (2.1%), which passes the limit of 3% that was set beforehand, as do its trends."], "members": [{"member": "e⁻ + ZrH3Cl → ZrH2Cl⁺ + H + 2 e⁻ (X = H)", "ωB97M-V": 10.53, "PBE0-D3(BJ)": 10.4, "r²SCAN-D4": 10.46, "B2GP-PLYP-D3(BJ)": 10.46, "CCSD(T)": 10.54}, {"member": "e⁻ + ZrF3Cl → ZrF2Cl⁺ + F + 2 e⁻ (X = F)", "ωB97M-V": 14.53, "PBE0-D3(BJ)": 14.4, "r²SCAN-D4": 14.49, "B2GP-PLYP-D3(BJ)": 14.56, "CCSD(T)": 14.61}, {"member": "e⁻ + ZrClBr3 → ZrClBr2⁺ + Br + 2 e⁻ (X = Br)", "ωB97M-V": 11.86, "PBE0-D3(BJ)": 11.88, "r²SCAN-D4": 11.93, "B2GP-PLYP-D3(BJ)": 11.99, "CCSD(T)": 11.95}, {"member": "e⁻ + ZrCl(NH2)3 → ZrCl(NH2)2⁺ + NH2 + 2 e⁻ (X = NH2, amido)", "ωB97M-V": 10.69, "PBE0-D3(BJ)": 10.54, "r²SCAN-D4": 10.47, "B2GP-PLYP-D3(BJ)": 10.69, "CCSD(T)": 10.75}, {"member": "e⁻ + ZrCl(OH)3 → ZrCl(OH)2⁺ + OH + 2 e⁻ (X = OH, hydroxo)", "ωB97M-V": 12.25, "PBE0-D3(BJ)": 12.09, "r²SCAN-D4": 12.1, "B2GP-PLYP-D3(BJ)": 12.29, "CCSD(T)": 12.35}, {"member": "e⁻ + ZrCl(OMe)3 → ZrCl(OMe)2⁺ + OCH3 + 2 e⁻ (X = OMe, methoxo)", "ωB97M-V": 11.33, "PBE0-D3(BJ)": 11.15, "r²SCAN-D4": 11.1, "B2GP-PLYP-D3(BJ)": 11.39}], "agreement": {"margin": 0.05, "all methods": {"on_each_member's_sign": {"agree": 6, "disagree": 0}, "on_each_pair's_order": {"agree": 14, "disagree": 0, "too_close_to_tell": 1}}, "PBE0-D3(BJ) against ωB97M-V": {"on_each_member's_sign": {"agree": 6, "disagree": 0}, "on_each_pair's_order": {"agree": 15, "disagree": 0}, "mean_difference": -0.122, "mean_absolute_difference_as_percent_of_the_mean_size": 1.1, "mean_absolute_difference_in_changes_between_members_as_percent_of_their_mean_size": 4.4}, "r²SCAN-D4 against ωB97M-V": {"on_each_member's_sign": {"agree": 6, "disagree": 0}, "on_each_pair's_order": {"agree": 14, "disagree": 0, "too_close_to_tell": 1}, "mean_difference": -0.107, "mean_absolute_difference_as_percent_of_the_mean_size": 1.1, "mean_absolute_difference_in_changes_between_members_as_percent_of_their_mean_size": 8.4}, "B2GP-PLYP-D3(BJ) against ωB97M-V": {"on_each_member's_sign": {"agree": 6, "disagree": 0}, "on_each_pair's_order": {"agree": 15, "disagree": 0}, "mean_difference": 0.0317, "mean_absolute_difference_as_percent_of_the_mean_size": 0.5, "mean_absolute_difference_in_changes_between_members_as_percent_of_their_mean_size": 4.7}, "CCSD(T) against ωB97M-V": {"on_each_member's_sign": {"agree": 5, "disagree": 0}, "on_each_pair's_order": {"agree": 10, "disagree": 0}, "mean_difference": 0.068, "mean_absolute_difference_as_percent_of_the_mean_size": 0.6, "mean_absolute_difference_in_changes_between_members_as_percent_of_their_mean_size": 2.2}}}, {"quantity": "the threshold at 0 K of dissociative attachment, with the electron on what remains, in eV", "methods_and_checks": ["A threshold is the least energy that an electron has to bring for the parts at rest, with no barrier or resonance calculated, and a negative one means that the step gives out energy. Single points in PySCF, in a triple-zeta basis with diffuse functions (quadruple zeta for CCSD(T)), on ωB97X-D3(BJ) structures, with a shared spin–orbit shift and, unless the value is vertical, zero-point energy. A member may never have been made. Each ion has the lowest form that any start reached. Other isomers weren't searched for, and may lie lower. Thresholds of attachment aren't checked against measurements."], "members": [{"member": "e⁻ + ZrH3Cl → ZrH2Cl⁻ + H (X = H)", "note": "The singlet of ZrH2Cl⁻ lies too close to its triplet to be sure of its spin.", "ωB97M-V": 1.98, "PBE0-D3(BJ)": 1.81, "r²SCAN-D4": 1.83, "B2GP-PLYP-D3(BJ)": 1.99, "CCSD(T)": 2.02}, {"member": "e⁻ + ZrF3Cl → ZrF2Cl⁻ + F (X = F)", "ωB97M-V": 5.47, "PBE0-D3(BJ)": 5.49, "r²SCAN-D4": 5.71, "B2GP-PLYP-D3(BJ)": 5.5, "CCSD(T)": 5.42}, {"member": "e⁻ + ZrClBr3 → ZrClBr2⁻ + Br (X = Br)", "note": "The singlet of ZrClBr2⁻ lies too close to its triplet to be sure of its spin.", "ωB97M-V": 2.57, "PBE0-D3(BJ)": 2.72, "r²SCAN-D4": 2.85, "B2GP-PLYP-D3(BJ)": 2.94, "CCSD(T)": 2.76}, {"member": "e⁻ + ZrCl(NH2)3 → ZrCl(NH2)2⁻ + NH2 (X = NH2, amido)", "ωB97M-V": 3.79, "PBE0-D3(BJ)": 3.78, "r²SCAN-D4": 3.76, "B2GP-PLYP-D3(BJ)": 3.75, "CCSD(T)": 3.63}, {"member": "e⁻ + ZrCl(OH)3 → ZrCl(OH)2⁻ + OH (X = OH, hydroxo)", "ωB97M-V": 4.79, "PBE0-D3(BJ)": 4.71, "r²SCAN-D4": 4.77, "B2GP-PLYP-D3(BJ)": 4.78, "CCSD(T)": 4.7}, {"member": "e⁻ + ZrCl(OMe)3 → ZrCl(OMe)2⁻ + OCH3 (X = OMe, methoxo)", "ωB97M-V": 4.28, "PBE0-D3(BJ)": 4.23, "r²SCAN-D4": 4.25, "B2GP-PLYP-D3(BJ)": 4.39}], "agreement": {"margin": 0.05, "all methods": {"on_each_member's_sign": {"agree": 6, "disagree": 0}, "on_each_pair's_order": {"agree": 15, "disagree": 0}}, "PBE0-D3(BJ) against ωB97M-V": {"on_each_member's_sign": {"agree": 6, "disagree": 0}, "on_each_pair's_order": {"agree": 15, "disagree": 0}, "mean_difference": -0.0233, "mean_absolute_difference_as_percent_of_the_mean_size": 2.1, "mean_absolute_difference_in_changes_between_members_as_percent_of_their_mean_size": 7.9}, "r²SCAN-D4 against ωB97M-V": {"on_each_member's_sign": {"agree": 6, "disagree": 0}, "on_each_pair's_order": {"agree": 15, "disagree": 0}, "mean_difference": 0.0483, "mean_absolute_difference_as_percent_of_the_mean_size": 3.3, "mean_absolute_difference_in_changes_between_members_as_percent_of_their_mean_size": 12.1}, "B2GP-PLYP-D3(BJ) against ωB97M-V": {"on_each_member's_sign": {"agree": 6, "disagree": 0}, "on_each_pair's_order": {"agree": 15, "disagree": 0}, "mean_difference": 0.0783, "mean_absolute_difference_as_percent_of_the_mean_size": 2.5, "mean_absolute_difference_in_changes_between_members_as_percent_of_their_mean_size": 9.9}, "CCSD(T) against ωB97M-V": {"on_each_member's_sign": {"agree": 5, "disagree": 0}, "on_each_pair's_order": {"agree": 10, "disagree": 0}, "mean_difference": -0.014, "mean_absolute_difference_as_percent_of_the_mean_size": 2.8, "mean_absolute_difference_in_changes_between_members_as_percent_of_their_mean_size": 9.0}}}]}